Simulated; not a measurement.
{"formula": "NiCu9Au2", "space_group": "P-1", "property": "plasma frequency and Fermi velocity", "method": {"name": "r²SCAN", "program": "The DFT code and BoltzTraP2 26.3.1", "known_error": "In our tests on 28 metals, its plasma frequencies missed the measured ones by 13% in the median and were mostly too high, most of all in the magnets Fe and FeSn, at 1.7 and 2.6 times the measured."}, "notes": ["BoltzTraP2 interpolated the bands from 5764 irreducible k-points. The sums over the Fermi surface are at 300 K, without spin–orbit coupling. The plasma frequency is Drude's, unscreened. All electrons are taken to have one mean free path λ, which isn't calculated. Correlations that make electrons heavier are left out."], "structure": {"cell": {"a": 4.445, "b": 5.904, "c": 6.362, "alpha": 68.25, "beta": 88.24, "gamma": 74.72}, "sites": [["Ni", "1a", 0, 0, 0], ["Cu", "1h", 0.5, 0.5, 0.5], ["Cu", "2i", 0.0873, 0.2364, 0.5887], ["Cu", "2i", 0.2396, 0.7689, 0.7398], ["Cu", "2i", 0.3366, 0.9924, 0.3349], ["Cu", "2i", 0.4188, 0.2329, 0.9175], ["Au", "2i", 0.1779, 0.5003, 0.1735]], "relaxed_in": "r²SCAN", "starting_structure": "a calculated one from the Alexandria database"}, "values": {"plasma_frequency_eV": 6.44, "rms_fermi_velocity_1e5_m_per_s": 8.5, "resistivity_times_mean_free_path_1e-16_ohm_m2": 10.5, "lowest_plasma_frequency_eV": 6.11, "highest_plasma_frequency_eV": 6.89, "resistivity_times_mean_free_path_along_best_axis_1e-16_ohm_m2": 9.25, "resistivity_times_mean_free_path_along_worst_axis_1e-16_ohm_m2": 11.5}, "ground_state": {"method": "r²SCAN", "program": "dft", "energy_above_hull_meV_per_atom": 28, "magnetic_order": "none"}, "notes_on_the_results": {"notes": ["The plasma frequency is 6.89 eV at 24° from the normal to the bc plane, 6.30 at 11° from [111] and 6.11 at 20° from the normal to the ac plane, with a root mean square of 6.44. On their own k-mesh, these sums have 0.27 states per eV and atom at the Fermi level.", "The resistivity times λ is 9.25 × 10⁻¹⁶ Ω m² at 23° from the normal to the bc plane, 10.9 at 12° from [111] and 11.5 at 21° from the normal to the ac plane, with a harmonic mean of 10.5."]}, "run_times": {"this_property": ["r²SCAN single point with band energies, 16 runs (12 atoms, 324 k-points): from 18 s (bands at 292 k-points) to 94 s (bands at 721 k-points) on 16 vCPUs, summing to 16 min.", "BoltzTraP2, band interpolation and Boltzmann transport, 3 runs (12 atoms): from 11 s (6 bands, 292 irreducible k-points) to 43 s (7 bands, 2,185 irreducible k-points) on 4 vCPUs (AMD EPYC), summing to 69 s.", "BoltzTraP2, band interpolation and Boltzmann transport (12 atoms, 7 bands, 5,764 irreducible k-points): 78 s on 32 vCPUs (Intel Xeon).", "Together these used 5.1 vCPU-hours."]}}